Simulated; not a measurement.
{"formula": "Ag2HfF6", "space_group": "P-62m", "property": "phonon spectrum", "method": {"name": "harmonic phonons by finite displacements in r²SCAN", "program": "The DFT code for the forces and phonopy 4.13 for the interpolation, with our own scripts for the force constants and sums", "known_error": "In our tests of r²SCAN on insulators without moments, the highest optical frequency at Γ, without any longitudinal shift, was typically 1.3% from the measured one (91 crystals) and the entropy at 298 K 1.2% (62), with nine in ten within about 6 and 4%, but one soft polar mode was 30% too low."}, "notes": ["The force constants are from frozen waves at 6 distinct wavevectors, on a superlattice that is at least 12 Å across.", "The LO–TO splitting is from Born charges and ε∞ found by perturbation theory with r²SCAN.", "The sums over the modes are given whether or not the crystal survives to each temperature, and leave out anharmonicity and thermal expansion.", "An instability between the calculated wavevectors could be missed, as could a weak one to a uniform strain.", "The Debye temperature is that of a Debye spectrum with the same mean frequency, and can lie far from the usual one, which rests on the sound waves.", "The dispersion's lines are in the reciprocal axes of the conventional cell, and run from Γ up to the wave that doubles the primitive cell. A point with * is interpolated, which is least sure for the lowest branches, and can make a real mode imaginary. At ζ = 0 the longitudinal modes have their shift for that direction.", "The values leave out spin–orbit coupling.", "The remaining notes are on the crystal's structure and ground state.", "r²SCAN puts Cu's and Ag's filled d levels too high, so such a compound's gap is typically 1 to 2 eV too narrow, and can close.", "With spin–orbit coupling a gap in r²SCAN is usually too narrow, so it needn't be nearer the real one than the gap without."], "caution": "The crystal's structure or ground state is in some doubt; see the notes after the results.", "values": {"has_imaginary_modes": false, "highest_frequency_cm-1": 511, "optical_frequencies_at_gamma_cm-1": [45, 62, 108, 108, 114, 135, 135, 196, 220, 220, 228, 228, 296, 296, 350, 350, 357, 357, 367, 385, 392, 424, 424, 510], "frequencies_at_zone_boundary_cm-1": {"M": [33, 38, 46, 50, 70, 88, 101, 121, 123, 138, 195, 226, 227, 228, 237, 301, 303, 347, 351, 355, 378, 381, 393, 406, 431, 468, 510], "L": [42, 57, 87, 92, 92, 96, 103, 109, 122, 129, 176, 179, 204, 211, 251, 298, 301, 321, 325, 347, 360, 390, 394, 433, 436, 443, 506], "A": [53, 74, 84, 84, 89, 89, 101, 101, 121, 121, 179, 179, 207, 221, 283, 292, 292, 305, 342, 342, 342, 393, 393, 438, 438, 445, 503]}, "dispersion_cm-1": {"(ζ, 0, 0)": {"ζ = 0": [0, 0, 0, 45, 62, 108, 108, 114, 135, 153, 196, 220, 221, 228, 228, 296, 330, 350, 350, 357, 367, 385, 392, 397, 424, 475, 510], "ζ = 1/4*": [21, 25, 45, 58, 60, 90, 100, 115, 138, 143, 196, 224, 227, 228, 228, 296, 317, 351, 352, 353, 373, 383, 394, 403, 429, 470, 511], "ζ = 1/2": [33, 38, 46, 50, 70, 88, 101, 121, 123, 138, 195, 226, 227, 228, 237, 301, 303, 347, 351, 355, 378, 381, 393, 406, 431, 468, 510]}, "(ζ, ζ, 0)": {"ζ = 0": [0, 0, 0, 45, 62, 108, 108, 114, 135, 153, 196, 220, 221, 228, 228, 296, 330, 350, 350, 357, 367, 385, 392, 397, 424, 475, 510], "ζ = 1/3*": [39, 46, 46, 61, 64, 64, 114, 125, 125, 125, 194, 228, 228, 234, 234, 298, 298, 346, 353, 353, 380, 392, 392, 403, 450, 450, 508], "ζ = 1/2": [33, 38, 46, 50, 70, 88, 101, 121, 123, 138, 195, 226, 227, 228, 237, 301, 303, 347, 351, 355, 378, 381, 393, 406, 431, 468, 510]}, "(0, 0, ζ)": {"ζ = 0": [0, 0, 0, 45, 70, 108, 108, 114, 135, 135, 220, 220, 228, 228, 296, 296, 339, 350, 350, 357, 357, 367, 392, 418, 424, 424, 510], "ζ = 1/4": [41, 41, 50, 62, 103, 103, 124, 124, 142, 155, 155, 163, 229, 229, 296, 296, 326, 326, 331, 342, 343, 388, 388, 431, 431, 440, 508], "ζ = 1/2": [53, 74, 84, 84, 89, 89, 101, 101, 121, 121, 179, 179, 207, 221, 283, 292, 292, 305, 342, 342, 342, 393, 393, 438, 438, 445, 503]}}, "density_of_states": {"bin_width_cm-1": 40, "percent_of_modes": [2, 12, 15, 9, 7, 7, 5, 9, 13, 7, 9, 3, 4]}, "mean_frequency_cm-1": 242, "mean_frequency_by_element_cm-1": {"Ag": 86, "Hf": 166, "F": 307}, "debye_temperature_of_the_mean_frequency_K": 465, "widest_gap_cm-1": 28, "branch_groups": [{"branches": 26, "range_cm-1": [0, 475], "kinetic_energy_percent": {"F": 65, "Ag": 23, "Hf": 12}}, {"branches": 1, "range_cm-1": [503, 511], "kinetic_energy_percent": {"F": 99}}], "zero_point_energy_meV_per_atom": 45.1, "vibrational_free_energy_meV_per_atom": {"50 K": 44, "100 K": 41, "200 K": 25, "298 K": 0, "600 K": -117, "1000 K": -329}, "vibrational_entropy_J_per_K_mol_atoms": {"50 K": 3.7, "100 K": 9.7, "200 K": 20.3, "298 K": 28.5, "600 K": 44.6, "1000 K": 57.1}, "isochoric_heat_capacity_J_per_K_mol_atoms": {"50 K": 6.0, "100 K": 11.8, "200 K": 18.8, "298 K": 21.7, "600 K": 24.0, "1000 K": 24.6}, "isochoric_specific_heat_at_298_K_J_per_g_K": 0.384, "mean_on_site_force_constant_N_per_m": {"Ag": 57, "Hf": 408, "F": 121}, "rms_displacement_along_one_axis_at_298_K_Å": {"Ag": 0.127, "Hf": 0.082, "F": 0.116}, "rms_displacement_along_one_axis_at_0_K_Å": {"Ag": 0.047, "Hf": 0.03, "F": 0.062}, "rms_displacement_by_axis_at_298_K_Å": {"Ag": {"c": 0.164, "perpendicular to c": 0.104}, "Hf": {"c": 0.075, "perpendicular to c": 0.085}, "F": {"c": 0.114, "perpendicular to c": 0.117}}}, "structure": {"cell": {"a": 6.143, "c": 3.411}, "sites": [["Ag", "2c", "1/3", "2/3", 0], ["Hf", "1b", 0, 0, 0.5], ["F", "3f", 0.2279, 0, 0], ["F", "3g", 0.664, 0, 0.5]], "relaxed_in": "r²SCAN", "starting_structure": "a calculated one, made by putting other elements into a structure from the Materials Project or the Crystallography Open Database and relaxing it with the learned potential PET-OMat"}, "ground_state": {"method": "r²SCAN", "program": "dft", "energy_above_hull_meV_per_atom": 15, "magnetic_order": "none"}, "notes_on_the_results": {"notes": ["The optical frequencies at Γ are without the shift of the longitudinal modes, which takes none above the highest.", "The zone's boundary is listed only where a wave doubles the cell. The softest mode there has 43% of its kinetic energy on Hf, 32% on Ag and 25% on F, and moves the atoms mostly along c.", "The remaining notes are on the crystal's structure and ground state.", "The crystal lies 15 meV per atom above another structure of this formula, one built by analogy with a form of K₂HfF₆, in space group C2/c."]}, "run_times": {"this_property": ["r²SCAN single point, 9 runs (9 atoms, 288 k-points): 13 to 36 s each on 4 vCPUs (AMD EPYC), summing to 4.2 min.", "r²SCAN single point, 31 runs: from 18 s (18 atoms, 144 k-points) to 64 s (36 atoms, 72 k-points) on 16 vCPUs (AMD EPYC), summing to 17 min.", "r²SCAN DFPT permittivity and Born charges with their ground state (9 atoms, 112 k-points, further k-points of its own for the field's response): 37 s on 4 vCPUs (AMD EPYC).", "phonopy, phonon spectrum and thermal properties from given force constants (9 atoms): 2 s on 4 vCPUs (AMD EPYC).", "phonopy, phonon density of states from given force constants (9 atoms): 2 s on 4 vCPUs (AMD EPYC).", "phonopy, phonon dispersion from given force constants (9 atoms): 2 s on 4 vCPUs (AMD EPYC).", "Together these used 4.9 vCPU-hours."]}}